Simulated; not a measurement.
{"formula": "Y3TaO7", "space_group": "C222_1", "property": "piezoelectric response", "method": {"name": "r²SCAN, from the Berry phases and stresses of strained cells, the Born charges and the vibrations at Γ, at 0 K", "program": "dft", "known_error": "In our tests of r²SCAN on three crystals like wurtzite, d₃₃ was 2 to 20% from the measured one, and a soft crystal's coefficients, or those whose electrons' and atoms' parts largely cancel, can be much further off."}, "notes": ["The coefficients are the independent ones of one domain, in Voigt's notation, with x along a and y in the plane of a and b. e is for a held strain, and d for a free crystal.", "The values leave out spin–orbit coupling.", "The remaining notes are on the crystal's structure and ground state.", "In a wide-gap oxide of Ti, V, Nb, Ta, Mo or W, the gap in r²SCAN is typically 0 to 15% below the measured edge of absorption, by our tests."], "structure": {"cell": {"a": 7.506, "b": 10.491, "c": 7.431}, "sites": [["Y", "4a", -0.0327, 0, 0], ["Y", "8c", 0.2328, 0.2675, 0.2579], ["Ta", "4a", 0.4982, 0, 0], ["O", "4b", 0, 0.1396, 0.25], ["O", "4b", 0, 0.4331, 0.25], ["O", "4b", 0, 0.8711, 0.25], ["O", "8c", 0.1803, 0.3717, 0.5423], ["O", "8c", 0.2046, 0.3772, 0.9755]], "relaxed_in": "r²SCAN", "starting_structure": "a measured one from the Crystallography Open Database"}, "values": {"largest_longitudinal_e_C_per_m2": 0.14, "largest_longitudinal_d_pC_per_N": 0.8, "largest_shear_d_pC_per_N": 3.5, "size_of_hydrostatic_d_pC_per_N": 0.0, "largest_longitudinal_g_mV_m_per_N": 4.2, "largest_thickness_coupling_k2_percent": 0.0, "largest_shear_thickness_coupling_k2_percent": 0.2, "largest_clamped_film_e31f_C_per_m2": 0.27, "largest_harvesting_figure_GPa": 0.4, "e_C_per_m2": {"e14": -0.12, "e25": 0.03, "e36": -0.27}, "d_pC_per_N": {"d14": -1.2, "d25": 0.3, "d36": -3.5}, "elastic_constants_GPa": {"C11": 181, "C12": 76.9, "C13": 109, "C22": 296, "C23": 111, "C33": 321, "C44": 104, "C55": 98.3, "C66": 77.5}}, "ground_state": {"method": "r²SCAN", "program": "dft", "energy_above_hull_meV_per_atom": 0, "magnetic_order": "none"}, "notes_on_the_results": {"notes": ["The longitudinal e is largest in size along (x, y, z) = (0.58, 0.58, 0.58), at −0.14 C/m². Of that, +0.05 comes from the electrons with the atoms held, and −0.19 from the atoms' shifts.", "A plate's most nearly longitudinal thickness vibration has a coupling k² of under 0.1%, however the plate is cut. A shear thickness vibration's k² is up to 0.2%, with the normal along (x, y, z) = (0.73, 0.00, 0.69).", "In a film that its substrate holds in the plane, the transverse coefficient e₃₁,f, which is the charge on its faces for a stretch in the plane, is up to 0.27 C/m² in size, with the film's normal along c. The harvesting figure e₃₁,f²/ε is up to 0.4 GPa, with the normal along c, where the film's relative permittivity is 22.6.", "In size, the largest longitudinal d is 0.8 pC/N, along (x, y, z) = (0.58, 0.58, 0.58). The largest voltage coefficient g of a plate with electrodes on its faces, which is d over the free crystal's permittivity, both along its normal, is 4.2 mV m/N, along (x, y, z) = (0.58, 0.58, 0.58). The largest shear coefficient of any cut is 3.5 pC/N in size, with the field along c, and the shear in the plane normal to the field. The crystal isn't polar, so an equal pressure on all sides gives no polarisation."]}, "run_times": {"this_property": ["r²SCAN DFPT Γ-point phonons, permittivity and Born charges with their ground state (22 atoms, 36 k-points, 144-point k-mesh for the field's response in a reduced basis): 5.0 min on 16 vCPUs (AMD EPYC).", "r²SCAN single point with Berry-phase polarisation, 7 runs (22 atoms, 4×4×4 k-mesh): 50 to 67 s each on 4 vCPUs (AMD EPYC), summing to 6.9 min.", "Together these used 1.8 vCPU-hours."]}}